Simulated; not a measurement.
{"guest": "Mg", "face": "Al₃Sc(111)", "about": "Mg in place of Sc, from the face inwards. That bears on whether it gathers at the face of a growing film of Al3Sc, or is buried in it. The face was cut from the crystal with a = 4.09 Å, with Al and Sc outermost.", "method": "Plane-wave PAW DFT in VASP 6.6.1, with its usual datasets at 450 eV. rev-vdW-DF2 made the structures, from the proposals of the learned potential PET-MAD. RPBE, BEEF-vdW and r²SCAN+rVV10 are single points on those, with all lengths scaled to each one's own lattice. The face is an ideal one, in a small cell with no other defect, and energies are electronic unless they say otherwise. The slab is Al54Sc18, 12.0 Å thick with its lowest 24 atoms held, in a cell of 0.87 nm² by 25.3 Å. Its k-mesh is 2×2 shifted for structures and 4×4 shifted for energies, which are extrapolated from a Gaussian smearing of 0.2 eV, and have a dipole correction. The slab's runs have no spin, and each state was tested for a magnet from one start in rev-vdW-DF2. Against rev-vdW-DF2's, lengths are +1.1% in RPBE, +0.1% in BEEF-vdW, -0.3% in r²SCAN+rVV10. The guest is counted from solid Mg, and the atom that it replaces from solid Sc, which needn't be in equilibrium with this compound.", "search": "One Sc atom was replaced in each of 3 of its planes. At each site, PET-MAD relaxed 32 starts up to 1.5 Å off the site, and DFT the lowest one or two that stayed within 2.4 Å of it and left the other atoms on theirs. Any structure in which whole planes of the film had slid was set aside, even if lower, since these values are for the unfaulted film. The guest may be lower between the atoms, on top of the face, or where a neighbour has filled the site, none of which is sought here, and nor is any barrier.", "known_errors": ["Our check against measurements, mostly quoted ones, had only lone atoms in pure metals, with no halogen and only two on a lattice site. It added the interstitials' zero-point energies. For the deepest H's energy against the enthalpy of solution in the bulk, in 14 cases (H), rev-vdW-DF2 was off by a mean 0.11 eV (24% of their mean size), and by 21% in the changes between them, which met our mark. The first figure is 42% in RPBE, 52% in BEEF-vdW and 23% in r²SCAN+rVV10. For the face's state against the deepest, beside the enthalpy of segregation, in 15 cases (C, S, Si and H), rev-vdW-DF2 was off by a mean 0.29 eV (23% of their mean size), and by 56% in the changes between them, which missed our mark. The first figure is 25% in RPBE, 25% in BEEF-vdW and 30% in r²SCAN+rVV10. Those on a lattice site were off by 0.70 eV (50%) and 0.75 eV (79%), against measurements that we had marked beforehand as weak.", "In random samples, the differences between a case's states and tops moved by a mean 0.01 eV (1% of their mean size) and at most 0.10 eV, in 174 cases, with two more k-points each way in rev-vdW-DF2. Lone atoms' formation energies then moved by a mean 0.01 eV (1% of their mean size) and at most 0.14 eV, in 171 cases. The Bader charges' grid wasn't tested.", "Our DFT code, a second code with its own datasets, differed on the energies between states and tops by a mean 0.02 eV (1% of their mean size) and at most 0.14 eV, in 122 cases, and in r²SCAN+rVV10 by a mean 0.02 eV (1% of their mean size) and at most 0.15 eV, in 122 cases. It didn't repeat the formation energies.", "On lattice sites, a larger slab moved those differences in rev-vdW-DF2 by a mean 0.11 eV (13% of their mean size) and at most 0.53 eV, in 18 cases, and the formation energies by a mean 0.09 eV (5% of their mean size) and at most 0.59 eV, in 20 cases.", "Between the atoms, a larger slab moved those differences in rev-vdW-DF2 by a mean 0.08 eV (4% of their mean size) and at most 0.37 eV, in 9 cases, and the formation energies by a mean 0.05 eV (4% of their mean size) and at most 0.20 eV, in 9 cases.", "With three times the starts, on the same potential, 1 of 119 states and 1 of 15 tops were new or over 0.05 eV lower."], "sites": [{"site_under_the_outermost_atoms_Å": 0.2, "the_guest_lies": "in the site", "formation_energy_eV": {"rev-vdW-DF2": 1.32, "RPBE": 1.33, "BEEF-vdW": 1.37, "r²SCAN+rVV10": 1.44, "range": "0.12 eV, 9% of their mean size", "signs": "agree"}, "energy_over_that_at_4.9_Å_eV": {"rev-vdW-DF2": -0.84, "RPBE": -0.7, "BEEF-vdW": -0.78, "r²SCAN+rVV10": -0.82, "range": "0.14 eV, 18% of their mean size", "signs": "agree"}, "in_rev-vdW-DF2": {"move_off_the_site_Å": 0.59, "height_over_the_clean_face's_outermost_atoms_Å": 0.35, "nearest_neighbours_Å": {"Al": [2.94, 2.94, 2.95, 2.95, 2.96, 2.96, 3.23, 3.23, 3.24]}, "bader_charge_e": 1.32, "largest_move_of_a_film_atom_Å": 0.11, "it_and_its_neighbours_Å": "Mg 0.00 0.00 0.35; Al 2.52 -1.45 -0.05; Al -2.52 1.46 -0.05; Al -0.02 2.92 -0.08; Al 2.54 1.44 -0.08; Al -0.02 -2.92 -0.09; Al -2.52 -1.48 -0.10; Al -0.83 1.43 -2.42; Al 1.66 -0.01 -2.42; Al -0.83 -1.44 -2.43"}}, {"site_under_the_outermost_atoms_Å": 2.6, "the_guest_lies": "in the site", "formation_energy_eV": {"rev-vdW-DF2": 1.77, "RPBE": 1.67, "BEEF-vdW": 1.77, "r²SCAN+rVV10": 1.88, "range": "0.21 eV, 12% of their mean size", "signs": "agree"}, "energy_over_that_at_4.9_Å_eV": {"rev-vdW-DF2": -0.39, "RPBE": -0.36, "BEEF-vdW": -0.38, "r²SCAN+rVV10": -0.38, "range": "0.03 eV, 8% of their mean size", "signs": "agree"}, "in_rev-vdW-DF2": {"move_off_the_site_Å": 0.2, "height_over_the_clean_face's_outermost_atoms_Å": -2.39, "nearest_neighbours_Å": {"Al": [2.89, 2.89, 2.89, 2.89, 2.9, 2.9, 2.96, 2.96, 2.99, 3.01, 3.02, 3.02]}, "bader_charge_e": 1.46, "largest_move_of_a_film_atom_Å": 0.07, "it_and_its_neighbours_Å": "Mg 0.00 0.00 -2.39; Al -2.51 1.42 -2.51; Al 2.49 -1.47 -2.51; Al 0.02 2.89 -2.53; Al 2.49 1.46 -2.53; Al -2.52 -1.43 -2.52; Al 0.02 -2.90 -2.52; Al -1.71 -0.01 0.03; Al 0.85 -1.48 0.03; Al 0.85 1.48 0.06; Al -0.83 -1.43 -4.90; Al -0.82 1.43 -4.91; Al 1.66 0.00 -4.91"}}, {"site_under_the_outermost_atoms_Å": 4.9, "the_guest_lies": "in the site", "formation_energy_eV": {"rev-vdW-DF2": 2.16, "RPBE": 2.03, "BEEF-vdW": 2.14, "r²SCAN+rVV10": 2.26, "range": "0.23 eV, 11% of their mean size", "signs": "agree"}, "in_rev-vdW-DF2": {"move_off_the_site_Å": 0.04, "height_over_the_clean_face's_outermost_atoms_Å": -4.88, "nearest_neighbours_Å": {"Al": [2.89, 2.89, 2.89, 2.89, 2.89, 2.89, 2.89, 2.89, 2.9, 2.93, 2.93, 2.93]}, "bader_charge_e": 1.49, "largest_move_of_a_film_atom_Å": 0.03, "it_and_its_neighbours_Å": "Mg 0.00 0.00 -4.88; Al 2.50 -1.44 -4.92; Al -2.50 1.44 -4.92; Al -1.65 -0.01 -2.51; Al 0.82 -1.43 -2.51; Al 2.51 1.44 -4.93; Al 0.00 2.89 -4.93; Al -2.51 -1.45 -4.92; Al 0.00 -2.89 -4.92; Al 0.82 1.42 -2.49; Al -0.83 -1.44 -7.29; Al 1.67 0.00 -7.29; Al -0.83 1.45 -7.29"}}], "run_times": ["rev-vdW-DF2 single points on a crystal at several volumes in VASP, 3 runs (2 to 4 atoms): 396 to 495 s each on 16 vCPUs (AMD EPYC).", "RPBE single points on a crystal at several volumes in VASP, 3 runs (2 to 4 atoms): 30 to 56 s each on 16 vCPUs (AMD EPYC).", "BEEF-vdW single points on a crystal at several volumes in VASP, 3 runs (2 to 4 atoms): 408 to 589 s each on 16 vCPUs (AMD EPYC).", "r²SCAN+rVV10 single points on a crystal at several volumes in VASP, 3 runs (2 to 4 atoms): 168 to 231 s each on 16 vCPUs (AMD EPYC).", "a search with the learned potential PET-MAD, 4 runs (72 atoms): 58 to 69 s each on 16 vCPUs (AMD EPYC).", "rev-vdW-DF2 relaxation of a slab in VASP, with the learned potential PET-MAD choosing the steps, 5 runs (72 atoms): 388 to 498 s each on 16 vCPUs (AMD EPYC, Intel Xeon).", "rev-vdW-DF2 single point on a slab in VASP, with Bader's charges by critic2, 4 runs (72 atoms): 381 to 901 s each on 16 vCPUs (AMD EPYC, Intel Xeon).", "RPBE, BEEF-vdW and r²SCAN+rVV10 single points on a slab in VASP, 4 runs (72 atoms): 2,254 to 3,589 s each on 16 vCPUs (AMD EPYC, Intel Xeon).", "rev-vdW-DF2 test for spin in VASP, 4 runs (72 atoms): 769 to 1,332 s each on 16 vCPUs (AMD EPYC, Intel Xeon)."]}